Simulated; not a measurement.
{"title": "Selective deposition: the packing of a layer of SiMe₃(NMe₂) [(dimethylamino)trimethylsilane] on bare TiN(100)", "series": [{"series": "Selective deposition: a layer of SiMe₃(NMe₂) [(dimethylamino)trimethylsilane] on each surface", "what_changes": "the surface"}, {"series": "Selective deposition: a layer of each inhibitor on bare TiN(100)", "what_changes": "the inhibitor"}], "layer": "a layer of SiC₅H₁₄N from SiMe₃(NMe₂), held by C–Ti and N–Ti bonds", "equation": "SiMe₃(NMe₂) → SiC₅H₁₄N* + ½ H₂", "notation": "A star marks what is bound to the surface.", "method": {"slab": "The slab was cut from the bulk crystal, with 4 atomic layers. The lowest 2 are held at the bulk's places. Its pattern was then repeated in a wider cell. For this record DFT relaxed all but the 80 held atoms of the slab's 160 (Ti₈₀N₈₀), in a periodic cell of 13.36 by 13.36 Å at 90° (1.78 nm²) that is 25 Å high.", "dft": "Plane-wave PAW DFT, with a cutoff of 510 eV (around which the plane waves fade out), a 2×2 mesh of k-points shifted from Γ by 0.5 and 0.5 of a step, Gaussian smearing of 0.2 eV and a dipole correction. Each gas is one molecule in a box, at the same cutoff. Structures were converged on r²SCAN+rVV10's own forces, nearly always to 0.04 eV/Å, and to 0.1 unless a doubt says otherwise, by our optimiser, in which a learned potential only chooses the next point. Each energy is then a single point with a search for lower electronic states, magnetic ones included. The values in optB88-vdW, rev-vdW-DF2 and RPBE are such single points on r²SCAN+rVV10's structures, and not those methods' own minima or saddles. RPBE has no dispersion term, so can put a state that dispersion binds, as it does a large adsorbed molecule, far too high.", "form": "Its form is the product of a first reaction on the clean face: scission of one of its C–H bonds on the face's metal atoms. The hydrogen that it leaves on the face is taken to go as H₂, with no barrier calculated. The fragment may well go on to lose more, which this layer leaves out.", "search": "Molecules were added one at a time, from 501 starts in all, which the potential PET-MAD (PET-MAD-S 1.6, learned from r²SCAN without spin), with D3(BJ) added, relaxed and ranked. The molecules could change their sites, and evenly spaced starts were tried too. The best were also annealed from 450 K with a second learned potential. At each listed coverage DFT took a few steps from the best few of each search, and relaxed the lowest. A lower packing may exist."}, "known_errors": ["This method's transition states missed our check against measurements: r²SCAN+rVV10 put 18 of 19, mostly of small molecules on silicon and metals, lower against the gas than experiments do, and was off by 0.38 eV on average (76% of their mean size, or 3.7 decades in a rate at 250 °C), and rev-vdW-DF2 by 0.30 eV (59%). A second check judged r²SCAN+rVV10's mean errors by pass marks that we fixed beforehand. Its measurements are mostly of small molecules, and its desorptions mostly of weakly bound ones, near 200 K. The 55 free-energy barriers to desorption from metals were 22% off, mostly too high, which passes, but is no better than guessing one value for all (rev-vdW-DF2 was 30% off, mostly too low, and misses). Without Au and Ag r²SCAN+rVV10's error is 32%, which would miss. The 31 on bare oxides and graphite were 18% off, which passes (rev-vdW-DF2 was 29% off, and misses). The 20 prefactors of desorption were 1.5 decades off, mostly too high, which only just passes, but is no better than guessing one value for all. The 16 free-energy barriers to a first reaction on metals were 26% off, mostly too low, which misses (rev-vdW-DF2 was 26% off, mostly too low, and misses). The 14 free-energy barriers to a layer's decomposition on metals were 51% off, mostly too high, which misses, and is no better than guessing one value for all (rev-vdW-DF2 was 50% off, and misses). The worst was four times too high, in a perfect layer that left its fragments no free site, and 3 more layers gave no value. The 10 chances that a precursor reacts at a collision were 4.2 decades off, too high in 8, which misses, and is no better than guessing one value for all (rev-vdW-DF2 was 4.0 decades off, too high in 8, and misses). About half of those references are our estimates from the dose that saturates a face, whereas the calculation is for its best site. The 12 chances that H₂ or CH₄ reacts at a collision with a metal were 1.6 decades off, too high in 12, which passes (rev-vdW-DF2 was 1.0 decades off, too high in 10, and passes). The 43 full layers' densities were 27% off, which misses. On metals the outcome was right for 42 of 43 molecules that react on heating, and 18 of 27 that leave whole, which misses. Another 5 of its slowest cases hadn't ended. No rate was checked for a precursor of Mo, Ru or Hf, on a native oxide, or for any precursor on a layer.", "Of 30 random early layers that were searched again, twice as hard and from another seed, 28 (nine on conductors) were compared in r²SCAN+rVV10, as the other two had since been given another form. The full layer's count changed in 10 (36%), by one molecule in seven and by two in three, so its density is rough. At the same coverage the mean energy of adding moved by 0.05 eV on average (4% of its mean size), either way. The first molecule's moved by over 0.1 eV in five, and by 0.69 eV (32%) at most.", "Every molecule takes one form, that of the first on the clean face, and counts only if it lies about as close to the face as that. Later reactions, such as further bonds to the face or cross-links, are left out, as are the barriers to adding each molecule. The cell holds a whole number of molecules, so the density comes in steps of 0.56 per nm². A real layer has disorder and gaps that so small a cell can't show.", "Energies are electronic ones, extrapolated to no smearing, with no zero-point, thermal or entropy terms and no spin–orbit coupling. They hold for this slab and coverage, and the slab's size wasn't varied for this case.", "These are calculated steps on ideal slabs, and no forecast of whether or where a film grows, even where the methods agree. A rule that we built on such steps called 22 of 50 published cases of selective deposition rightly (44%), where always saying “no selectivity” gets 25."], "doubts": ["Some of these results are doubtful; see the notes after them."], "coverages": {"about": "An energy of adding is the equation's, for each molecule that was added since the row before, and is negative where that is favourable. Heights are those of each molecule's top atom above the clean face's four highest heavy atoms. The hidden share and the widest opening (a circle's diameter) are of the molecules' van der Waals spheres, seen from straight above. The spacing is the mean distance to the nearest molecule's foot. Charges are Bader's, for each molecule's largest fragment. All but the energies are r²SCAN+rVV10's.", "in_order": [{"molecules": 0, "per_nm2": 0.0, "dipole_e_Å": -0.25, "work_function_eV": 2.81}, {"molecules": 1, "per_nm2": 0.6, "energy_of_adding_eV": {"r²SCAN+rVV10": -0.99, "rev-vdW-DF2": -0.67, "optB88-vdW": -0.88, "RPBE": 0.97}, "bonds_to_the_face": {"C–Ti": {"for_each_molecule": 1.0, "mean_Å": 2.21}, "N–Ti": {"for_each_molecule": 1.0, "mean_Å": 2.41}}, "heights_Å": [5.4], "spacing_Å": 13.4, "hidden_share": 0.24, "widest_opening_Å": 10.7, "charge_e": -0.61, "dipole_e_Å": -0.21, "work_function_eV": 2.75}, {"molecules": 2, "per_nm2": 1.1, "bonds_to_the_face": {"C–Ti": {"for_each_molecule": 1.0, "mean_Å": 2.21}, "N–Ti": {"for_each_molecule": 1.0, "mean_Å": 2.42}}, "heights_Å": [5.4, 5.4], "spacing_Å": 6.7, "hidden_share": 0.48, "widest_opening_Å": 6.8, "charge_e": -0.61, "dipole_e_Å": -0.18, "work_function_eV": 2.71}, {"molecules": 3, "per_nm2": 1.7, "bonds_to_the_face": {"C–Ti": {"for_each_molecule": 1.0, "mean_Å": 2.21}, "N–Ti": {"for_each_molecule": 1.0, "mean_Å": 2.41}}, "heights_Å": [5.4, 5.4, 5.5], "spacing_Å": 6.5, "hidden_share": 0.71, "widest_opening_Å": 5.5, "charge_e": -0.61, "dipole_e_Å": -0.21, "work_function_eV": 2.73}, {"molecules": 4, "per_nm2": 2.2, "is": "the full layer", "bonds_to_the_face": {"C–Ti": {"for_each_molecule": 1.0, "mean_Å": 2.22}, "N–Ti": {"for_each_molecule": 1.0, "mean_Å": 2.41}}, "heights_Å": [5.4, 5.4, 5.5, 5.5], "spacing_Å": 6.7, "hidden_share": 0.92, "widest_opening_Å": 1.5, "charge_e": -0.61, "dipole_e_Å": -0.21, "work_function_eV": 2.71}, {"molecules": 5, "per_nm2": 2.8, "is": "one more than the full layer", "bonds_to_the_face": {"C–Ti": {"for_each_molecule": 1.0, "mean_Å": 2.21}, "N–Ti": {"for_each_molecule": 0.4, "mean_Å": 2.36}}, "heights_Å": [5.3, 5.5, 5.9, 6.1, 6.5], "spacing_Å": 4.2, "hidden_share": 0.97, "widest_opening_Å": 0.7, "charge_e": -0.58, "dipole_e_Å": -0.66, "work_function_eV": 3.15}]}, "full_layer": {"criterion": "By our own criterion the layer is full once further molecules would each gain over 0.5 eV less than the first, on average. That is the least limit that we use.", "molecules": 4, "per_nm2": 2.2, "count_by_each_method_among_the_listed_coverages": {"r²SCAN+rVV10": 4, "rev-vdW-DF2": 4, "optB88-vdW": 4, "RPBE": 3}}, "values": [{"quantity": "the energy of adding the first molecule", "eV": {"r²SCAN+rVV10": -0.99, "rev-vdW-DF2": -0.67, "optB88-vdW": -0.88, "RPBE": 0.97}, "agreement": "The slab's 3 methods with dispersion agree on the sign, and span 0.32 eV, or 32% of r²SCAN+rVV10's value. RPBE, without dispersion, has the opposite sign to r²SCAN+rVV10."}, {"quantity": "the mean energy of adding a molecule, up to the full layer", "eV": {"r²SCAN+rVV10": -0.99, "rev-vdW-DF2": -0.67, "optB88-vdW": -0.93, "RPBE": 1.32}, "agreement": "The slab's 3 methods with dispersion agree on the sign, and span 0.32 eV, or 32% of r²SCAN+rVV10's value. RPBE, without dispersion, has the opposite sign to r²SCAN+rVV10."}], "notes": ["On a 3×3 mesh of k-points, r²SCAN+rVV10 moves the first molecule's energy by -0.05 eV (5%).", "On a 3×3 mesh of k-points, r²SCAN+rVV10 moves the full layer's mean energy by -0.04 eV (4%).", "optB88-vdW's values are less sure, since the program warned of the cell with 1 molecule, the cell with 2 molecules, the cell with 3 molecules, the cell with 4 molecules, the cell with 5 molecules and the layer with a hole (density in vacuum).", "rev-vdW-DF2's values are less sure, since the program warned of the cell with 1 molecule, the cell with 2 molecules, the cell with 3 molecules, the cell with 4 molecules, the cell with 5 molecules and the layer with a hole (density in vacuum).", "RPBE's values are less sure, since the program warned of the cell with 1 molecule, the cell with 2 molecules, the cell with 3 molecules, the cell with 4 molecules, the cell with 5 molecules and the layer with a hole (density in vacuum)."], "structure": {"about": "The full layer as r²SCAN+rVV10 relaxed it, in Å, without the hydrogens on carbon. The vacuum lies along +z.", "cell_in_the_plane": [[13.36, 0.0], [0.0, 13.36]], "molecules": ["Si 12.14 5.39 15.48; C 12.56 3.56 15.32; C 13.25 6.60 14.70; C 11.94 5.68 17.34; C 9.51 4.64 15.24; N 10.50 5.60 14.73; C 10.05 6.96 15.05", "Si 12.15 12.11 15.53; C 12.69 10.31 15.53; C 13.26 13.29 14.70; C 11.90 12.50 17.36; C 9.55 11.26 15.23; N 10.53 12.24 14.73; C 10.04 13.60 15.05", "Si 5.46 5.39 15.48; C 5.88 3.56 15.32; C 6.57 6.60 14.70; C 5.26 5.68 17.34; C 2.83 4.64 15.24; N 3.82 5.60 14.73; C 3.37 6.97 15.05", "Si 5.47 12.11 15.53; C 6.01 10.31 15.53; C 6.59 13.29 14.70; C 5.22 12.50 17.36; C 2.87 11.26 15.23; N 3.85 12.24 14.73; C 3.36 13.60 15.05"], "atoms_of_the_face_that_they_are_bonded_to": "Ti -0.01 -0.01 12.48; Ti 4.02 12.02 12.35; Ti 6.67 -0.01 12.48; Ti -0.01 6.67 12.48; Ti 10.70 12.02 12.35; Ti 4.01 5.35 12.34; Ti 6.67 6.67 12.48; Ti 10.69 5.35 12.34"}, "notes_on_the_results": {"doubts": ["By r²SCAN+rVV10 this form wouldn't be taken up in 100 s at 100 Pa and then stay for a second, between 100 and 300 °C, so the layer may not form.", "The program warned of the cell with 1 molecule (density in vacuum).", "The program warned of the cell with 2 molecules (density in vacuum).", "The program warned of the cell with 3 molecules (density in vacuum).", "The program warned of the cell with 4 molecules (density in vacuum).", "The program warned of the cell with 5 molecules (density in vacuum).", "The program warned of the layer with a hole (density in vacuum)."]}, "run_times": ["search for a layer's packing with the learned potential PET-MAD and D3(BJ), 5 runs (181 to 265 atoms): 432 to 1,865 s each on 32 vCPUs (AMD EPYC, Intel Xeon).", "r²SCAN+rVV10 relaxation, with the learned potential PET-MAD choosing the steps, 3 runs (160 to 223 atoms): 111 to 358 s each on 16 vCPUs (AMD EPYC, Intel Xeon).", "r²SCAN+rVV10 single point, with a search for lower electronic states, 8 runs (160 to 265 atoms): 1,051 to 1,831 s each on 16 vCPUs (AMD EPYC, Intel Xeon).", "anneals by molecular dynamics, and relaxations with a learned potential, and not DFT, 5 runs (181 to 265 atoms): 70 to 100 s each on one shared H100.", "r²SCAN+rVV10 start of a relaxation, with the learned potential PET-MAD choosing the steps, 24 runs (181 to 265 atoms): 194 to 773 s each on 16 vCPUs (AMD EPYC, Intel Xeon).", "r²SCAN+rVV10 relaxation of a molecule in the DFT code, with the learned potential PET-MAD choosing the steps, 2 runs (2 to 22 atoms): 13 to 45 s each on 8 vCPUs (AMD EPYC).", "r²SCAN+rVV10 single point of a molecule in the DFT code, with a search for lower electronic states, 2 runs (2 to 22 atoms): 14 to 36 s each on 8 vCPUs (AMD EPYC).", "search for a layer's weakest molecule with the learned potential PET-MAD and D3(BJ) (244 atoms): 62 s on 16 vCPUs (AMD EPYC).", "rev-vdW-DF2 single point, with a search for lower electronic states, 7 runs (160 to 265 atoms): 282 to 512 s each on 16 vCPUs (AMD EPYC, Intel Xeon).", "optB88-vdW single point, with a search for lower electronic states, 7 runs (160 to 265 atoms): 499 to 743 s each on 16 vCPUs (AMD EPYC, Intel Xeon).", "RPBE single point, with a search for lower electronic states, 7 runs (160 to 265 atoms): 420 to 659 s each on 16 vCPUs (AMD EPYC, Intel Xeon).", "rev-vdW-DF2 single point of a molecule in the DFT code, with a search for lower electronic states, 2 runs (2 to 22 atoms): 14 to 46 s each on 8 vCPUs (AMD EPYC).", "optB88-vdW single point of a molecule in the DFT code, with a search for lower electronic states, 2 runs (2 to 22 atoms): 14 to 47 s each on 8 vCPUs (AMD EPYC).", "RPBE single point of a molecule in the DFT code, with a search for lower electronic states, 2 runs (2 to 22 atoms): 7 to 24 s each on 8 vCPUs (AMD EPYC).", "r²SCAN+rVV10 single point, with a search for lower electronic states, 3 runs (160 to 244 atoms): 1,040 to 1,080 s each on 32 vCPUs (AMD EPYC)."]}